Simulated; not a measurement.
{"formula": "Cs2Ga2O(BO3)2", "space_group": "P2_1/c", "property": "spin–orbit splittings at the band edges", "method": {"name": "r²SCAN with spin–orbit coupling", "program": "dft", "known_error": "In our tests on 11 semiconductors with no atom heavier than tellurium, r²SCAN's split-off energies were typically 5% under the measured ones (in Carrier and Wei, arXiv:cond-mat/0403409), while its gaps are usually too narrow, and its spin splittings have had only one test against measurement (Sakano et al., arXiv:1205.3005)."}, "notes": ["The bands, and so the gap, were made self-consistent with spin–orbit coupling, with no atom moved.", "The crystal has an inversion, which with time reversal keeps every level twofold, so no band's spins are split.", "The remaining notes are on the crystal's structure and ground state.", "The gap in r²SCAN is typically 20 to 30% too narrow, by our tests."], "values": {"r²SCAN_gap_without_the_coupling_eV": 4.61, "r²SCAN_gap_with_the_coupling_eV": 4.61, "valence_top_at": "Γ", "conduction_bottom_at": "Γ", "valence_spin_splitting_meV": 0, "valence_spin_splitting_coefficient_α_eV_Å": 0, "conduction_spin_splitting_meV": 0, "conduction_spin_splitting_coefficient_α_eV_Å": 0}, "structure": {"cell": {"a": 8.83, "b": 8.082, "c": 12.222, "beta": 103.58}, "sites": [["Cs", "4e", 0.0348, 0.1218, 0.1312], ["Cs", "4e", 0.4269, 0.6183, 0.846], ["Ga", "4e", 0.1864, 0.5605, 0.1308], ["Ga", "4e", 0.339, 0.1099, 0.8885], ["B", "4e", 0.1466, 0.1122, 0.4234], ["B", "4e", 0.332, 0.6475, 0.5641], ["O", "4e", 0.0204, 0.013, 0.3783], ["O", "4e", 0.1835, 0.2348, 0.3567], ["O", "4e", 0.203, 0.7223, 0.5876], ["O", "4e", 0.2412, 0.0833, 0.5283], ["O", "4e", 0.3112, 0.0068, 0.0164], ["O", "4e", 0.3114, 0.532, 0.2703], ["O", "4e", 0.4749, 0.7242, 0.5925]], "relaxed_in": "r²SCAN", "starting_structure": "a measured one from the Crystallography Open Database"}, "ground_state": {"method": "r²SCAN", "program": "dft", "energy_above_hull_meV_per_atom": 0, "magnetic_order": "none"}, "notes_on_the_results": {"notes": ["Without the coupling, neither edge is a threefold level that lies clear of the other bands, so no split-off energy is given."]}, "run_times": {"this_property": ["r²SCAN+SOC single point with band energies (52 atoms, 12 k-points, with a search for the band edges over many further k-points): 65 s on 16 vCPUs (AMD EPYC)."]}}